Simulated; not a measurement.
{"formula": "La3YO6", "space_group": "Ia-3", "property": "refractive index and optical absorption", "method": {"name": "r²SCAN by independent particles, moved to HSE06's gap, without excitons, local fields, phonons or spin–orbit coupling", "program": "dft", "known_error": "In our tests on 54 crystals with direct gaps over 1.2 eV, it missed the refractive index measured below the gap by 3% on average, while Abbe numbers were about a quarter too high, and absorption near the edge was often only half the measured."}, "notes": ["r²SCAN misplaces the f levels of La, so the transitions from or to them are unreliable.", "The remaining notes are on the crystal's structure and ground state.", "The gap in r²SCAN is typically 20 to 30% too narrow, by our tests."], "values": {"refractive_index_at_long_wavelengths": 1.94, "electronic_permittivity": 3.75, "refractive_index_at_589_nm": 1.97, "abbe_number": 37, "onset_of_direct_absorption_at_1_per_μm_eV": 4.94, "onset_above_band_gap_eV": 0.42, "onset_of_direct_absorption_at_10_per_μm_eV": 5.65, "direct_absorption_at_589_nm_per_μm": 0, "efficiency_of_an_ideal_solar_cell_0.5_μm_thick_by_direct_absorption_percent": 0.0}, "structure": {"cell": {"a": 11.192}, "sites": [["La", "24d", 0.2815, 0, 0.25], ["Y", "8a", 0, 0, 0], ["O", "48e", 0.0954, 0.1343, 0.6266]], "relaxed_in": "r²SCAN", "starting_structure": "an ordered model of a disordered alloy, made by putting other elements into a structure from the Materials Project or the Crystallography Open Database and relaxing it with the learned potential PET-OMat"}, "ground_state": {"method": "r²SCAN", "program": "dft", "energy_above_hull_meV_per_atom": 23, "magnetic_order": "none"}, "notes_on_the_results": {"notes": ["Every transition is moved up by 1.05 eV, which makes the least direct gap 4.77 eV, as in HSE06. The band gap in HSE06 is 4.52 eV, and without phonons nothing is absorbed between the two.", "The transition across r²SCAN's least direct gap, at Γ, is weak: its Kane energy 2|p|²/m is 0.47 eV, as a mean over polarisations. That is summed over the 4 transitions within about 0.03 eV of the lowest. The first transition at that point whose mean Kane energy is 1 eV or more lies 1.24 eV higher.", "Up to 12 eV, the mean ε₂, smoothed, has peaks of 5.1 at 7.4 eV and 6.3 at 10.5 eV.", "The onsets share the error of HSE06's gap. In our tests on crystals other than halides to which it gave 4 to 6 eV, HSE06 missed 14 measured band gaps by 0.4 eV on average, nearly always too narrow, and 28 edges of absorption by as much, either way.", "The remaining notes are on the crystal's structure and ground state.", "Another structure of this formula, one built by analogy in space group R-3, lies 20 meV per atom below the crystal."]}, "run_times": {"this_property": ["HSE06 single point with band energies (40 atoms, 2×2×2 k-mesh, bands at 1 k-point): 31 s on 16 vCPUs (AMD EPYC).", "r²SCAN single point with independent-particle optics (40 atoms, 3×3×3 k-mesh, 303 empty bands): 4.9 min on 16 vCPUs (AMD EPYC).", "r²SCAN single point with independent-particle optics (40 atoms, 3×3×3 k-mesh, 1 k-point for the optics, 240 empty bands): 53 s on 4 vCPUs (AMD EPYC).", "Together these used 90 vCPU-minutes."]}}